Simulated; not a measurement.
{"formula": "Y3NiPt2Pb3", "space_group": "P-62m", "property": "electric field gradients and quadrupole couplings", "method": {"name": "r²SCAN", "program": "our DFT code", "known_error": "These runs use's own PAW data, which differ from the ground state's."}, "notes": ["The gradients are for atoms at rest. Vzz is the tensor's principal value of largest size. A coupling is the size of eQVzz/h, for the isotope's tabulated quadrupole moment Q (Stone, IAEA, INDC(NDS)-0833, 2021).", "Spin–orbit coupling is left out, which can move the gradients at and beside Pt and Pb. In our tests it moved some heavy elements' by next to nothing, and Bi's in Bi₂Se₃ by over half.", "We haven't compared a gradient at Pt and Pb with measurement, so the known error doesn't cover it."], "caution": "Some of these results are doubtful; see the notes after them.", "values": {"sites": {"Y": {"Vzz_1e21_V_per_m2": 4.39, "asymmetry": 0.9}, "Ni": {"Vzz_1e21_V_per_m2": 2.93, "asymmetry": 0.0, "isotope": "61Ni", "quadrupole_coupling_size_MHz": 11.5, "highest_NQR_line_MHz": 5.73}, "Pt": {"Vzz_1e21_V_per_m2": 22.4, "asymmetry": 0.0, "Vzz_axis": "along c"}, "Pb": {"Vzz_1e21_V_per_m2": 9.47, "asymmetry": 0.89}}}, "structure": {"cell": {"a": 7.69, "c": 3.853}, "sites": [["Y", "3f", 0.4039, 0, 0], ["Ni", "1a", 0, 0, 0], ["Pt", "2d", "1/3", "2/3", 0.5], ["Pb", "3g", 0.7469, 0, 0.5]], "relaxed_in": "r²SCAN", "starting_structure": "a guess, made by putting other elements into another crystal's structure, and relaxing or resizing it with learned potentials"}, "ground_state": {"method": "r²SCAN", "program": "our DFT code", "energy_above_hull_meV_per_atom": 0, "magnetic_order": "none"}, "notes_on_the_results": {"notes": ["By Löwdin's projections in our DFT code, Pt's d orbitals hold 9.07 electrons, and dxy + dx²−y² − (dxz + dyz)/2 − dz² is −0.02, with z along the axis of Vzz. These counts move charge from anions to cations, so they compare only between sites with like neighbours, and to about 0.03 electron. A positive imbalance makes Vzz more positive, but uneven p orbitals, which aren't counted, often outweigh it.", "The gradient at Pt is what is left of large parts that cancel.", "The gradient at Ni is less sure than the known error says. In our repeats of gradients over 0.3 × 10²¹ V/m² that passed our other checks, our DFT code's and VASP's sizes differed by over a quarter at 17 of 48 sites of Ni, against 4% of the sites of most other elements.", "At Y, Ni and Pb, a coarser mesh of k-points may change the gradient by up to a quarter, or by 0.04 × 10²¹ V/m² where it is small.", "Where the asymmetry is near 1, Vzz's sign and axis say little."]}, "run_times": {"this_property": ["Our DFT code, r²SCAN single point with electric field gradients (9 atoms, 2,541 k-points): 2.8 min on 4 vCPUs (Intel Xeon).", "Our DFT code, r²SCAN single point with electric field gradients on a coarser k-mesh as a check (9 atoms, 1,377 k-points): 32 s on 4 vCPUs (Intel Xeon).", "Our DFT code, r²SCAN single point (9 atoms, 637 k-points): 66 s on 4 vCPUs (Intel Xeon).", "Together these used 18 vCPU-minutes."]}}